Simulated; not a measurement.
{"formula": "ZnSe2O5", "space_group": "C2/c", "property": "surface energy and band edges", "of": {"face": "(0 1 0)", "termination": "2 O, with ZnO at 0.13 Å beneath it as cut"}, "method": {"name": "r²SCAN on a slab, with HSE06 for the band edges that are marked so", "program": "dft", "known_error": "In our tests on ten faces, ionisation energies were on average 0.4 eV off in HSE06 and 0.8 in r²SCAN, and up to 1.1 and 1.7 too low (MgO), and seven faces' affinities 0.3 and 0.4 eV off on average, and up to 0.9 and 1.2; the surface energy is untested."}, "notes": ["The band edges are the crystal's own, and leave out the face's states in the gap.", "The cut breaks 9.9 Zn–O (2.15 Å) bonds per nm², for the two new faces together.", "The slab is bare and stoichiometric. A learned potential (PET-OMat) chose its cut and starting positions, from which r²SCAN relaxed it, with its middle held. A reconstruction may have been missed.", "The remaining notes are on the crystal's structure and ground state.", "The gap in r²SCAN is typically 20 to 30% too narrow, by our tests."], "caution": "Some of these results are doubtful; see the notes after them.", "values": {"surface_energy_J_per_m2": 0.34, "ionisation_energy_eV": 7.31, "electron_affinity_eV": 3.83, "ionisation_energy_hse06_eV": 7.96, "electron_affinity_hse06_eV": 3.48, "gap_at_face_eV": 3.29, "filled_surface_states_above_valence_top_eV": 0.18, "tensile_surface_stress_averaged_over_directions_N_per_m": -0.2, "outer_atoms_move_out_from_slab_middle_A": {"O": 0.08}}, "structure": {"cell": {"a": 7.96, "b": 10.628, "c": 5.749, "beta": 118.08}, "sites": [["Zn", "4e", 0, 0.0795, 0.25], ["Se", "8f", 0.1524, 0.3566, 0.1242], ["O", "4e", 0, 0.4227, 0.25], ["O", "8f", 0.1481, 0.0663, 0.6627], ["O", "8f", 0.1908, 0.2091, 0.2336]], "relaxed_in": "r²SCAN", "starting_structure": "a guess, made by putting other elements into another crystal's structure, and relaxing or resizing it with learned potentials", "slab": {"atoms": 48, "thickness_A": 15.9, "surface_cell": {"a": 5.75, "b": 7.3, "gamma": 105.9}}}, "ground_state": {"method": "r²SCAN", "program": "dft", "energy_above_hull_meV_per_atom": 7, "magnetic_order": "none"}, "notes_on_the_results": {"notes": ["The surface stress isn't converged with thickness: a thinner slab gives 0.1 N/m.", "The remaining notes are on the crystal's structure and ground state.", "The crystal lies 7 meV per atom above another structure of this formula, one from the Materials Project in space group Pbcn."]}, "run_times": {"this_property": ["The learned potential PET-OMat, first guess at the structure, which DFT may not use (16 atoms): 12 s on 4 vCPUs (AMD EPYC).", "The learned potential PET-OMat, screening and relaxations of candidate slabs, 3 runs (at most 128 atoms): from 1.9 min (1 face) to 11 min (12 faces) on 16 vCPUs, summing to 15 min.", "r²SCAN relaxation in a fixed cell, 6 runs (9 k-points, cell with vacuum): from 13 s (32 atoms, 5 steps) to 77 s (80 atoms, 6 steps) on 16 vCPUs, summing to 3.4 min.", "r²SCAN single point, 5 runs (cell with vacuum): from 10 s (48 atoms, 16 k-points) to 28 s (80 atoms, 12 k-points) on 16 vCPUs (AMD EPYC), summing to 82 s.", "r²SCAN single point, 7 runs: from 11 s (32 atoms, 6 k-points, cell with vacuum) to 40 s (32 atoms, 12 k-points, cell with vacuum) on 4 vCPUs, summing to 3.0 min.", "r²SCAN single point with band energies, 3 runs (cell with vacuum): from 23 s (48 atoms, 16 k-points, bands at 29 k-points) to 91 s (80 atoms, 12 k-points, bands at 20 k-points) on 16 vCPUs, summing to 2.4 min.", "r²SCAN single point with band energies, 2 runs (16 atoms, bands at 1 k-point): 10 s (24 k-points) and 11 s (36 k-points) on 4 vCPUs (Intel Xeon).", "HSE06 single point with band energies (16 atoms, 24 k-points, bands at 3 k-points): 33 s on 16 vCPUs (Intel Xeon).", "HSE06 single point, 3 runs (cell with vacuum): from 31 s to 36 s (both of those: 32 atoms, 6 k-points) on 16 vCPUs, summing to 99 s.", "Together these used 6.7 vCPU-hours.", "These runs were for 3 cuts of its faces together."]}}